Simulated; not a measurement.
{"formula": "Y6RhPt5", "space_group": "Immm", "property": "electric field gradients and quadrupole couplings", "method": {"name": "r²SCAN", "program": "dft", "known_error": "In our tests on 74 crystals, 83 quadrupole couplings of various elements lay typically 10% from the measured ones, and within 25% four times in five, though small ones can be far off."}, "notes": ["Spin–orbit coupling is left out, which can move the gradients at and beside Pt. In our tests it moved some heavy elements' by next to nothing, and Bi's in Bi₂Se₃ by over half."], "caution": "Some of these results are doubtful; see the notes after them.", "values": {"sites": null}, "structure": {"cell": {"a": 4.909, "b": 6.941, "c": 14.76}, "sites": [["Y", "4g", 0, 0.2494, 0], ["Y", "8l", 0, 0.2506, 0.334], ["Rh", "2b", 0, 0.5, 0.5], ["Pt", "2c", 0.5, 0.5, 0], ["Pt", "4i", 0, 0, 0.1619], ["Pt", "4j", 0.5, 0, 0.3308]], "relaxed_in": "r²SCAN", "starting_structure": "a calculated one from the Alexandria database"}, "ground_state": {"method": "r²SCAN", "program": "dft", "energy_above_hull_meV_per_atom": 62, "magnetic_order": "none"}, "notes_on_the_results": {"notes": ["The gradients are for atoms at rest. Vzz is the tensor's principal value of largest size, in 10²¹ V/m², and η its asymmetry. A site's number counts its element's sites in the structure's order. None is given as a value, since a gradient at Pt didn't settle.", "At Pt1, Vzz = −5.03 along b and η = 0.01. A coarser mesh of k-points changes it by 8%.", "At Pt2, Vzz = +3.51 along b and η = 0.12. A coarser mesh of k-points changes it by 12%.", "The gradient at Pt3 didn't settle, since its Vzz of about −0.38 changes by 0.33 on a coarser mesh of k-points.", "By Löwdin's projections, Pt1's d orbitals hold 9.06 electrons, and dxy + dx²−y² − (dxz + dyz)/2 − dz² is +0.02, with z along the axis of Vzz; Pt2's d orbitals hold 9.05 electrons, and dxy + dx²−y² − (dxz + dyz)/2 − dz² is −0.01, with z along the axis of Vzz. These counts move charge from anions to cations, so they compare only between sites with like neighbours, and to about 0.03 electron. A positive imbalance makes Vzz more positive, but uneven p orbitals, which aren't counted, often outweigh it.", "Vzz at other sites: Y1 −0.30, Y2 +0.28, Rh +0.35. Vzz at Y and Rh is unsure, since it changes much with the k-points.", "At another element's site that isn't called unsure, a coarser mesh of k-points may change the gradient by up to a quarter, or by 0.04 × 10²¹ V/m² where it is small."]}, "run_times": {"this_property": ["r²SCAN single point with electric field gradients, 2 runs (12 atoms, 800 eV cutoff): 27 s (360 k-points) and 29 s (960 k-points) on 16 vCPUs.", "r²SCAN single point (12 atoms, 360 k-points): 16 s on 16 vCPUs (Intel Xeon).", "Together these used 19 vCPU-minutes."]}}